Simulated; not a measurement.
{"material": "Cu(001) on HfSiO₄(100) (zircon structure)", "family": "metal films on oxides and halides", "design": {"metal": "Cu(001)", "substrate": "HfSiO4(100)"}, "interface": "Cu(001) on HfSiO₄(100) (zircon structure)", "metal_structure": "fcc", "model": "A clean film on a clean face, at 0 K. It is strained to a common cell with at least six of its atoms to a layer, and never to a smaller one or a multiple of that, even where the two lattices match, so it usually meets the face at many different sites. The work of adhesion is the work to part them, or twice the metal's surface energy if that is less. The contact angle follows from it by the Young–Dupré equation.", "method": "r²SCAN+rVV10 with PAW at 450 eV, in the DFT code. The learned potential PET-MAD searched for the face's reconstruction and the film's placing, and DFT relaxed the lowest that it found, with the ceramic's lower half held and the film's outer layers rigid. There is no dipole correction. Each material's crystal and surface energy, and an insulator's band edges, were calculated once beforehand, and aren't among this design's timed runs.", "check_against_measurements": {"summary": "The work of adhesion was compared with published wetting, mostly read at second hand (Harding 1970, Ogino 1973, Li 1992, Gladkikh 2015, and others). Nearly all is of liquid drops, whose works were divided by 0.78, the median ratio of the liquids' measured tensions to the calculated surface energies. On 46 pairs, changes were 0.73 J/m² off, against 0.84 for predicting none, but changes of substrate alone were no better than predicting none, and Fe, Co and Ni on silica came out about 1 J/m² too low. So the least change is supported only for a change of metal. A single contact angle, fitted to all pairs, does better, at 0.60. Pairs that reacted in the laboratory were left out, though some are allowed here, such as Ti on MgO. The angle was not scored, and the height and the barrier are unchecked. Three pairs that were found later, on Y₂O₃ and BaTiO₃, were missed by 0.4 to 0.6 J/m², and leave those figures nearly as they are. Only 16 of the listed crystals were compared, so the rest are unchecked, as are films of Sb, Bi and compounds.", "properties": {"work of adhesion": {"bar": "missed, with an error in a change of 0.73 J/m² where at most 0.45 was allowed, and 73% of signs right where 80% were needed", "least_change_taken_as_resolved": "0.8 J/m²"}}, "failed": {"a work of adhesion's change between two substrates": "an error in a change of 0.68 J/m², against a bar of 0.45 and 0.60 for predicting no change"}}, "work_of_adhesion_J_per_m2": 0.94, "work_to_part_J_per_m2": 0.94, "work_to_part_before_sides_relax_J_per_m2": 1.21, "work_to_part_by_PET_MAD_J_per_m2": 0.63, "given_back_as_sides_relax_J_per_m2": {"film": 0.03, "ceramic": 0.24}, "contact_angle_degrees": 122, "metal_surface_energy_J_per_m2": 2.02, "ceramic_surface_energy_mean_of_both_faces_J_per_m2": 1.37, "first_layer_above_highest_ceramic_atom_angstrom": 1.77, "first_layer_to_nearest_ceramic_atom": {"Cu–O": {"least_angstrom": 2.02, "mean_angstrom": 2.56, "film_atoms": 18, "film_atoms_near_the_least": 8, "near_means_within_angstrom": 0.35}, "Cu–Hf": {"least_angstrom": 3.04, "mean_angstrom": 3.51, "film_atoms": 18, "film_atoms_near_the_least": 9, "near_means_within_angstrom": 0.35}, "Cu–Si": {"least_angstrom": 3.02, "mean_angstrom": 3.48, "film_atoms": 18, "film_atoms_near_the_least": 4, "near_means_within_angstrom": 0.35}}, "in_the_top_angstrom_of_a_cell_of_the_bare_face": "2 O", "area_angstrom2": 117.5, "film_principal_strains": [0.0687, -0.0366], "angle_as_laid_between_film_shortest_in_plane_bond_and_face_shortest_repeat_degrees": 25.3, "k_mesh": [4, 2, 1], "electron_barrier_with_HSE06_edges_eV": 2.57, "ceramic_HSE06_gap_on_its_mesh_eV": 7.3, "barrier_range_over_the_middle_atoms_eV": 0.4, "barrier_definition": "The bulk's HSE06 conduction edge, lined up on the electrostatic potential at the slab's middle atoms, less the slab's r²SCAN+rVV10 Fermi level. The range is the span of those atoms' line-ups. That span is between single sites of a thin, relaxed slab, and isn't the mean's error. In 173 test designs the innermost atoms alone moved the mean by at most about 0.25 eV.", "bulk_HSE06_and_r2SCAN_edges_seconds_on_16_CPUs": 36, "structure_relaxed_by_PET_MAD": {"cell_angstrom": [[5.964, 0.0, 0.0], [0.0, 19.7, 0.0], [0.0, 0.0, 27.104]], "elements": ["O", "O", "O", "O", "O", "O", "Hf", "Hf", "Hf", "Si", "Si", "Si", "O", "O", "O", "O", "O", "O", "Hf", "Hf", "Hf", "Si", "Si", "Si", "O", "O", "O", "O", "O", "O", "O", "O", "O", "O", "O", "O", "O", "O", "O", "O", "O", "O", "Hf", "Hf", "Hf", "Si", "Si", "Si", "O", "O", "O", "O", "O", "O", "Hf", "Hf", "Hf", "Si", "Si", "Si", "O", "O", "O", "O", "O", "O", "O", "O", "O", "O", "O", "O", "O", "O", "O", "O", "O", "O", "Hf", "Hf", "Hf", "O", "O", "O", "Si", "Si", "Si", "O", "O", "O", "Hf", "Hf", "Hf", "Si", "Si", "Si", "O", "O", "O", "O", "O", "O", "O", "O", "O", "O", "O", "O", "Cu", "Cu", "Cu", "Cu", "Cu", "Cu", "Cu", "Cu", "Cu", "Cu", "Cu", "Cu", "Cu", "Cu", "Cu", "Cu", "Cu", "Cu", "Cu", "Cu", "Cu", "Cu", "Cu", "Cu", "Cu", "Cu", "Cu", "Cu", "Cu", "Cu", "Cu", "Cu", "Cu", "Cu", "Cu", "Cu", "Cu", "Cu", "Cu", "Cu", "Cu", "Cu", "Cu", "Cu", "Cu", "Cu", "Cu", "Cu", "Cu", "Cu", "Cu", "Cu", "Cu", "Cu", "Cu", "Cu", "Cu", "Cu", "Cu", "Cu", "Cu", "Cu", "Cu", "Cu", "Cu", "Cu", "Cu", "Cu", "Cu", "Cu", "Cu", "Cu"], "positions_angstrom": [[2.48, 1.641, 5.5], [2.48, 8.208, 5.5], [2.48, 14.775, 5.5], [3.483, 4.925, 5.5], [3.483, 11.491, 5.5], [3.483, 18.058, 5.5], [5.156, 4.925, 6.723], [5.156, 11.491, 6.723], [5.156, 18.058, 6.723], [3.689, 1.642, 6.557], [3.689, 8.208, 6.557], [3.689, 14.775, 6.557], [4.838, 2.825, 6.553], [4.838, 9.391, 6.553], [4.838, 15.958, 6.553], [4.838, 0.458, 6.553], [4.838, 7.025, 6.553], [4.838, 13.592, 6.553], [0.808, 1.642, 6.723], [0.808, 8.208, 6.723], [0.808, 14.775, 6.723], [2.274, 4.925, 6.557], [2.274, 11.491, 6.557], [2.274, 18.058, 6.557], [1.126, 6.108, 6.553], [1.126, 12.674, 6.553], [1.126, 19.241, 6.553], [1.126, 3.742, 6.553], [1.126, 10.308, 6.553], [1.126, 16.875, 6.553], [2.705, 1.642, 7.901], [2.705, 8.208, 7.901], [2.705, 14.775, 7.901], [3.259, 4.925, 7.901], [3.259, 11.492, 7.901], [3.259, 18.058, 7.901], [5.618, 4.925, 8.747], [5.618, 11.492, 8.747], [5.618, 18.058, 8.747], [0.346, 1.642, 8.747], [0.346, 8.208, 8.747], [0.346, 14.775, 8.747], [2.237, 1.642, 9.956], [2.237, 8.208, 9.956], [2.237, 14.775, 9.956], [0.746, 4.925, 9.956], [0.746, 11.492, 9.956], [0.746, 18.058, 9.956], [1.82, 6.139, 9.956], [1.82, 12.706, 9.956], [1.82, 19.272, 9.956], [1.82, 3.711, 9.956], [1.82, 10.277, 9.956], [1.82, 16.844, 9.956], [3.728, 4.925, 9.956], [3.728, 11.492, 9.956], [3.728, 18.058, 9.956], [5.219, 1.642, 9.956], [5.219, 8.208, 9.956], [5.219, 14.775, 9.956], [4.144, 2.856, 9.956], [4.144, 9.423, 9.956], [4.144, 15.989, 9.956], [4.144, 0.427, 9.956], [4.144, 6.994, 9.956], [4.144, 13.56, 9.956], [5.647, 4.929, 11.199], [5.648, 11.495, 11.196], [5.642, 18.057, 11.197], [0.317, 1.642, 11.199], [0.323, 8.212, 11.197], [0.316, 14.775, 11.198], [2.659, 1.635, 12.061], [2.663, 8.213, 12.047], [2.657, 14.772, 12.058], [3.306, 4.932, 12.062], [3.307, 11.497, 12.058], [3.302, 18.052, 12.049], [5.21, 4.924, 13.221], [5.223, 11.494, 13.212], [5.198, 18.057, 13.227], [4.818, 2.838, 13.301], [4.834, 9.415, 13.285], [4.798, 15.976, 13.327], [3.704, 1.638, 13.315], [3.728, 8.212, 13.283], [3.694, 14.772, 13.321], [4.814, 0.438, 13.339], [4.828, 7.008, 13.278], [4.817, 13.58, 13.316], [0.755, 1.643, 13.22], [0.769, 8.21, 13.223], [0.743, 14.77, 13.213], [2.26, 4.928, 13.315], [2.273, 11.492, 13.321], [2.239, 18.053, 13.288], [1.154, 6.131, 13.338], [1.152, 12.686, 13.319], [1.14, 19.258, 13.276], [1.144, 3.731, 13.299], [1.166, 10.291, 13.324], [1.13, 16.851, 13.294], [2.579, 1.662, 14.485], [2.612, 8.218, 14.457], [2.542, 14.745, 14.469], [3.384, 4.912, 14.486], [3.427, 11.517, 14.467], [3.357, 18.054, 14.46], [7.295, 20.844, 16.236], [5.097, 19.741, 16.264], [8.676, 18.628, 16.296], [8.256, 24.111, 16.294], [5.974, 23.003, 16.261], [9.655, 21.901, 16.294], [6.849, 26.273, 16.269], [4.656, 25.162, 16.235], [7.838, 29.56, 16.287], [5.616, 28.435, 16.272], [9.236, 27.382, 16.296], [6.566, 31.759, 16.294], [10.288, 30.639, 16.244], [7.629, 35.075, 16.245], [5.385, 33.961, 16.29], [8.958, 32.858, 16.268], [6.33, 37.278, 16.271], [10.074, 36.152, 16.285], [9.148, 20.264, 18.034], [6.863, 19.192, 18.013], [4.52, 18.101, 18.035], [10.111, 23.549, 18.031], [7.806, 22.462, 18.031], [5.49, 21.372, 18.014], [8.771, 25.747, 18.034], [6.464, 24.638, 18.014], [9.753, 29.032, 18.025], [7.432, 27.913, 18.036], [5.087, 26.82, 18.01], [8.44, 31.209, 18.011], [6.095, 30.112, 18.01], [9.48, 34.504, 18.012], [7.162, 33.406, 18.023], [4.791, 32.308, 18.02], [8.164, 36.679, 18.026], [5.858, 35.603, 18.01], [7.303, 20.817, 19.824], [4.984, 19.723, 19.824], [8.628, 18.628, 19.824], [8.297, 24.1, 19.824], [5.978, 23.006, 19.824], [9.622, 21.912, 19.824], [6.972, 26.289, 19.824], [4.652, 25.195, 19.824], [7.966, 29.573, 19.824], [5.646, 28.478, 19.824], [9.291, 27.384, 19.824], [6.64, 31.762, 19.824], [10.285, 30.667, 19.824], [7.634, 35.045, 19.824], [5.315, 33.95, 19.824], [8.96, 32.856, 19.824], [6.309, 37.234, 19.824], [9.954, 36.139, 19.824], [9.126, 20.27, 21.604], [6.806, 19.176, 21.604], [4.487, 18.081, 21.604], [10.12, 23.553, 21.604], [7.8, 22.459, 21.604], [5.481, 21.364, 21.604], [8.794, 25.742, 21.604], [6.475, 24.648, 21.604], [9.788, 29.025, 21.604], [7.469, 27.931, 21.604], [5.149, 26.836, 21.604], [8.463, 31.214, 21.604], [6.143, 30.12, 21.604], [9.457, 34.498, 21.604], [7.138, 33.403, 21.604], [4.818, 32.309, 21.604], [8.132, 36.686, 21.604], [5.812, 35.592, 21.604]]}, "structure_relaxed_by_DFT": {"cell_angstrom": [[5.964, 0.0, 0.0], [0.0, 19.7, 0.0], [0.0, 0.0, 27.104]], "elements": ["O", "O", "O", "O", "O", "O", "Hf", "Hf", "Hf", "Si", "Si", "Si", "O", "O", "O", "O", "O", "O", "Hf", "Hf", "Hf", "Si", "Si", "Si", "O", "O", "O", "O", "O", "O", "O", "O", "O", "O", "O", "O", "O", "O", "O", "O", "O", "O", "Hf", "Hf", "Hf", "Si", "Si", "Si", "O", "O", "O", "O", "O", "O", "Hf", "Hf", "Hf", "Si", "Si", "Si", "O", "O", "O", "O", "O", "O", "O", "O", "O", "O", "O", "O", "O", "O", "O", "O", "O", "O", "Hf", "Hf", "Hf", "O", "O", "O", "Si", "Si", "Si", "O", "O", "O", "Hf", "Hf", "Hf", "Si", "Si", "Si", "O", "O", "O", "O", "O", "O", "O", "O", "O", "O", "O", "O", "Cu", "Cu", "Cu", "Cu", "Cu", "Cu", "Cu", "Cu", "Cu", "Cu", "Cu", "Cu", "Cu", "Cu", "Cu", "Cu", "Cu", "Cu", "Cu", "Cu", "Cu", "Cu", "Cu", "Cu", "Cu", "Cu", "Cu", "Cu", "Cu", "Cu", "Cu", "Cu", "Cu", "Cu", "Cu", "Cu", "Cu", "Cu", "Cu", "Cu", "Cu", "Cu", "Cu", "Cu", "Cu", "Cu", "Cu", "Cu", "Cu", "Cu", "Cu", "Cu", "Cu", "Cu", "Cu", "Cu", "Cu", "Cu", "Cu", "Cu", "Cu", "Cu", "Cu", "Cu", "Cu", "Cu", "Cu", "Cu", "Cu", "Cu", "Cu", "Cu"], "positions_angstrom": [[2.48, 1.641, 5.5], [2.48, 8.208, 5.5], [2.48, 14.775, 5.5], [3.483, 4.925, 5.5], [3.483, 11.491, 5.5], [3.483, 18.058, 5.5], [5.156, 4.925, 6.723], [5.156, 11.491, 6.723], [5.156, 18.058, 6.723], [3.689, 1.642, 6.557], [3.689, 8.208, 6.557], [3.689, 14.775, 6.557], [4.838, 2.825, 6.553], [4.838, 9.391, 6.553], [4.838, 15.958, 6.553], [4.838, 0.458, 6.553], [4.838, 7.025, 6.553], [4.838, 13.592, 6.553], [0.808, 1.642, 6.723], [0.808, 8.208, 6.723], [0.808, 14.775, 6.723], [2.274, 4.925, 6.557], [2.274, 11.491, 6.557], [2.274, 18.058, 6.557], [1.126, 6.108, 6.553], [1.126, 12.674, 6.553], [1.126, 19.241, 6.553], [1.126, 3.742, 6.553], [1.126, 10.308, 6.553], [1.126, 16.875, 6.553], [2.705, 1.642, 7.901], [2.705, 8.208, 7.901], [2.705, 14.775, 7.901], [3.259, 4.925, 7.901], [3.259, 11.492, 7.901], [3.259, 18.058, 7.901], [5.618, 4.925, 8.747], [5.618, 11.492, 8.747], [5.618, 18.058, 8.747], [0.346, 1.642, 8.747], [0.346, 8.208, 8.747], [0.346, 14.775, 8.747], [2.237, 1.642, 9.956], [2.237, 8.208, 9.956], [2.237, 14.775, 9.956], [0.746, 4.925, 9.956], [0.746, 11.492, 9.956], [0.746, 18.058, 9.956], [1.82, 6.139, 9.956], [1.82, 12.706, 9.956], [1.82, 19.272, 9.956], [1.82, 3.711, 9.956], [1.82, 10.277, 9.956], [1.82, 16.844, 9.956], [3.728, 4.925, 9.956], [3.728, 11.492, 9.956], [3.728, 18.058, 9.956], [5.219, 1.642, 9.956], [5.219, 8.208, 9.956], [5.219, 14.775, 9.956], [4.144, 2.856, 9.956], [4.144, 9.423, 9.956], [4.144, 15.989, 9.956], [4.144, 0.427, 9.956], [4.144, 6.994, 9.956], [4.144, 13.56, 9.956], [5.633, 4.925, 11.174], [5.636, 11.493, 11.175], [5.632, 18.056, 11.175], [0.332, 1.641, 11.174], [0.334, 8.21, 11.174], [0.329, 14.773, 11.175], [2.66, 1.638, 12.018], [2.665, 8.216, 12.006], [2.657, 14.773, 12.016], [3.305, 4.928, 12.017], [3.308, 11.494, 12.015], [3.301, 18.051, 12.007], [5.202, 4.922, 13.231], [5.222, 11.495, 13.23], [5.198, 18.058, 13.246], [4.817, 2.842, 13.237], [4.83, 9.419, 13.238], [4.791, 15.983, 13.261], [3.715, 1.639, 13.26], [3.733, 8.212, 13.235], [3.702, 14.772, 13.268], [4.81, 0.432, 13.265], [4.819, 7.0, 13.217], [4.813, 13.575, 13.251], [0.763, 1.645, 13.232], [0.769, 8.208, 13.246], [0.744, 14.769, 13.232], [2.25, 4.928, 13.259], [2.266, 11.492, 13.268], [2.234, 18.054, 13.237], [1.155, 6.134, 13.262], [1.154, 12.69, 13.255], [1.148, 19.266, 13.219], [1.148, 3.725, 13.237], [1.175, 10.283, 13.26], [1.138, 16.846, 13.24], [2.601, 1.663, 14.436], [2.621, 8.213, 14.411], [2.56, 14.734, 14.424], [3.363, 4.907, 14.435], [3.41, 11.526, 14.42], [3.347, 18.053, 14.413], [7.261, 20.848, 16.183], [5.098, 19.721, 16.21], [8.655, 18.638, 16.232], [8.265, 24.116, 16.234], [5.973, 23.004, 16.188], [9.649, 21.888, 16.238], [6.85, 26.289, 16.211], [4.69, 25.16, 16.185], [7.856, 29.566, 16.245], [5.639, 28.45, 16.192], [9.258, 27.37, 16.234], [6.551, 31.748, 16.213], [10.302, 30.63, 16.182], [7.607, 35.08, 16.181], [5.394, 33.96, 16.213], [8.954, 32.858, 16.192], [6.306, 37.258, 16.193], [10.055, 36.143, 16.24], [9.132, 20.262, 17.958], [6.856, 19.172, 17.942], [4.503, 18.1, 17.967], [10.103, 23.549, 17.957], [7.811, 22.459, 17.957], [5.485, 21.372, 17.939], [8.78, 25.744, 17.958], [6.466, 24.636, 17.939], [9.751, 29.035, 17.948], [7.445, 27.908, 17.968], [5.093, 26.837, 17.942], [8.45, 31.214, 17.934], [6.098, 30.113, 17.942], [9.462, 34.497, 17.934], [7.159, 33.389, 17.944], [4.787, 32.32, 17.943], [8.16, 36.674, 17.948], [5.848, 35.596, 17.942], [7.3, 20.816, 19.722], [4.98, 19.721, 19.722], [8.625, 18.627, 19.722], [8.294, 24.099, 19.722], [5.974, 23.004, 19.722], [9.619, 21.91, 19.722], [6.968, 26.288, 19.722], [4.649, 25.193, 19.722], [7.962, 29.571, 19.722], [5.643, 28.477, 19.722], [9.288, 27.382, 19.722], [6.637, 31.76, 19.722], [10.282, 30.665, 19.722], [7.631, 35.043, 19.722], [5.312, 33.949, 19.722], [8.956, 32.854, 19.722], [6.306, 37.232, 19.722], [9.95, 36.138, 19.722], [9.122, 20.268, 21.502], [6.803, 19.174, 21.502], [4.483, 18.08, 21.502], [10.116, 23.552, 21.502], [7.797, 22.457, 21.502], [5.477, 21.363, 21.502], [8.791, 25.74, 21.502], [6.471, 24.646, 21.502], [9.785, 29.024, 21.502], [7.465, 27.929, 21.502], [5.146, 26.835, 21.502], [8.459, 31.213, 21.502], [6.14, 30.118, 21.502], [9.454, 34.496, 21.502], [7.134, 33.402, 21.502], [4.815, 32.307, 21.502], [8.128, 36.685, 21.502], [5.809, 35.59, 21.502]]}, "run_times": ["search of a film's placings with PET-MAD (180 atoms): 159 s on 16 vCPUs (AMD EPYC).", "r²SCAN+rVV10 relaxation of a slab, 5 runs (72 to 180 atoms): 80 to 840 s each on 16 vCPUs (AMD EPYC).", "r²SCAN+rVV10 levels of a slab (180 atoms): 219 s on 16 vCPUs (AMD EPYC)."]}